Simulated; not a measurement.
{"formula": "Sc3TiPd4", "space_group": "I4/mmm", "property": "relaxed structure and formation energy", "method": {"name": "r²SCAN", "program": "dft", "known_error": "On alloys and other crystals with few anions or none in our tests, it missed measured formation enthalpies by 0.05 eV per atom and volumes by 1.5% on average. Its competing phases and elements may have used any of our builds. Put on one zero, their energies agreed within 0.13 meV per atom in nine of ten, but about one magnetic run in fifty ended in another state."}, "notes": ["A learned potential took the relaxation's first steps, and DFT finished it. No distortion of lower symmetry was looked for, except any that an order of spins or orbitals brings, so the crystal may be unstable against one.", "The hull is built from a list of measured and predicted phases of these elements, in the same method. Most of those were relaxed by a learned potential and then loosely by DFT, which in a few left the potential's cell as it was.", "In our tests the cohesive energies of 22 transition metals missed by 0.4 eV per atom on average, and a compound carries its elements' errors in proportion.", "The states at the Fermi level are averaged over about 0.1 eV.", "A label such as Sc1 counts that element's sites, in the structure's order.", "The formation energy is relative to hcp Sc (ferromagnetic in r²SCAN, unlike the real metal; the moments lower that metal by about 40 meV per Sc atom), ω-Ti (lower in r²SCAN than its usual form) and fcc Pd (ferromagnetic in r²SCAN, unlike the real metal; the moments lower that metal by about 10 meV per Pd atom).", "Our list of phases has no other structure of this formula, so none was compared."], "caution": "Some of these results are doubtful; see the notes after them.", "values": {"formation_energy_eV_per_atom": -0.78, "energy_above_hull_meV_per_atom": 47, "cohesive_energy_eV_per_atom": 4.93, "band_gap_eV": 0.0, "states_at_fermi_level_per_eV_per_atom": 0.8, "unenhanced_sommerfeld_coefficient_mJ_per_K2_per_mol_of_atoms": 1.89, "density_g_per_cm3": 7.28, "volume_Å3_per_atom": 17.35, "magnetic_order": "ferromagnetic", "kind_of_order_is_decided_in_this_method": false, "net_moment_μB_per_formula_unit": 0.62, "dimensions_of_bonding": 3, "is_polar": false, "nearest_neighbours_Å": {"Sc–Pd": 2.78, "Ti–Pd": 2.78}, "neighbours": {"Sc1": "8 Pd at 2.78 Å, 2 Sc at 3.27 Å and 4 Ti at 3.27 Å", "Sc2": "8 Pd (4 at 2.85 and 4 at 2.89 Å), 1 Ti at 3.21 Å and 5 Sc at 3.27 Å", "Ti": "8 Pd at 2.78 Å and 6 Sc (2 at 3.21 and 4 at 3.27 Å)", "Pd": "6 Sc (2 at 2.78, 2 at 2.85 and 2 at 2.89 Å), 2 Ti at 2.78 Å and 5 Pd (1 at 3.08 and 4 at 3.27 Å)"}, "lowest_mixture_of_other_formulas": [{"formula": "Sc3Pd4", "space_group": "R-3", "share_of_atoms": 0.438, "formation_energy_eV_per_atom": -0.918, "structure_is_by_analogy": true}, {"formula": "ScPd", "space_group": "Pm-3m", "share_of_atoms": 0.375, "formation_energy_eV_per_atom": -0.908, "structure_is_from": "the Materials Project"}, {"formula": "Ti2Pd", "space_group": "I4/mmm", "share_of_atoms": 0.188, "formation_energy_eV_per_atom": -0.453, "structure_is_from": "the Materials Project"}], "energy_above_that_mixture_meV_per_atom": 47}, "structure": {"cell": {"a": 4.629, "c": 12.956}, "sites": [["Sc", "2a", 0, 0, 0], ["Sc", "4e", 0, 0, 0.2524], ["Ti", "2b", 0, 0, 0.5], ["Pd", "8g", 0, 0.5, 0.1191]], "relaxed_in": "r²SCAN", "before_relaxation": {"source": "a calculated one from the Alexandria database", "space_group": "I4/mmm", "cell": {"a": 4.649, "c": 13.035}, "sites": [["Sc", "2a", 0, 0, 0], ["Sc", "4e", 0, 0, 0.2526], ["Ti", "2b", 0, 0, 0.5], ["Pd", "8g", 0, 0.5, 0.1197]]}}, "notes_on_the_results": {"notes": ["The magnetic order is undecided, since the lowest states are too close to rank with confidence. DFT often gives a metal weak moments that the real one lacks, so this one's may not be real."]}, "run_times": {"relaxation_and_ground_state": ["The learned potential PET-MAD, first guess at the structure, which DFT may not use (8 atoms): 9 s on 4 vCPUs (AMD EPYC).", "r²SCAN single point, 12 runs: from 3 s (8 atoms, 243 k-points, light settings) to 28 s (8 atoms, 800 k-points, spin-polarised) on 4 vCPUs (AMD EPYC), summing to 2.5 min.", "r²SCAN single point, 3 runs (16 atoms, spin-polarised): from 20 s to 35 s (both of those: 392 k-points) on 16 vCPUs, summing to 90 s.", "r²SCAN relaxation, 2 runs (8 atoms, spin-polarised, 4 steps): 9 s (256 k-points) and 11 s (784 k-points) on 16 vCPUs (AMD EPYC).", "r²SCAN single point (16 atoms, 128 k-points, spin-polarised, light settings): 36 s on 16 vCPUs (AMD EPYC).", "r²SCAN single point with band energies (8 atoms, 784 k-points, bands at 153 k-points, spin-polarised): 15 s on 16 vCPUs (Intel Xeon).", "Together these used 54 vCPU-minutes."]}}